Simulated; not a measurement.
{"material": "amorphous SiO₂/largely crystalline HfO₂ with an oxide layer of 50% Ho and 50% W", "family": "dipole layers between amorphous silica and largely crystalline hafnia", "design": {"dopant": "W", "codopant": "Ho", "share": 50}, "added_cations_1e14_per_cm2": {"Ho": 3.63, "W": 3.63}, "method": "Learned potentials made this structure. NEP89 quenched the two films, and PET-MAD relaxed them, and then, with every mass set to 25 u, melted the middle of the stack at 5000 K, held it at 3200 K for 4.5 ps, cooled it to 1400 K in 9 ps and then to 100 K, and relaxed it. r²SCAN in our DFT code at 500 eV (PAW, Γ point, dipole correction) then relaxed it for up to 12 steps, towards 0.12 eV/Å. Atoms tagged 0 stayed where the potentials put them, and those tagged 2 moved as one body. The undoped stacks' and crystalline oxides' values were calculated beforehand in our DFT code, with the same PAW files. A threshold shift is the vacuum step of a blank, which is the same stack with a layer of HfO₂, less this stack's. The learned potential is poor for open 4f shells, so it melted Y in place of Ho, and only the DFT relaxation tells the two apart. There Ho is trivalent, with its 4f electrons held in the core, so their levels are left out of the gap.", "check_against_measurements": "This method missed its check: for six elements, differences between mean shifts were 0.32 V off, where 0.25 was allowed and predicting no change gives 0.44. That supports a large change's direction, and not its size. The other quantities are unchecked. No measured shift was compared for Ho. No measured shift was compared for W.", "limits": "There is no silicon channel, gate metal or fixed charge, and the layer was put at the interface by hand. The potentials have no explicit long-range electrostatics. PET-MAD's energies favour large dipoles more than r²SCAN's do, so it probably exaggerates differences between layers. The slab's free faces can set its gap. The melt's height is fixed by an assumed volume for each oxide, which the added thickness mostly repeats.", "note": "This is one small glass. Its step scatters from glass to glass by 0.6 to 1.2 V, depending on the layer, so only the mean of many is a prediction. A state's shares are as our DFT code divides it among the atoms, and another division would give other shares.", "caution": "Some of these results are doubtful; see the notes after them.", "zero_of_the_shifts": "The blank only adds HfO₂ to HfO₂, which should shift nothing, yet its vacuum step lies 0.26 ± 0.05 V from that of the stack with no layer, for an unknown cause. So the zero of these shifts is unsure by about that much, and those from the blank were mostly more negative than the measured ones. This layer's mean shift is negative from the blank and positive from the stack with no layer, so the calculation doesn't show which way it moves a threshold.", "threshold_shift_of_all_cells_V": {"mean": -0.226, "standard_error": 0.082, "cells": 126, "mean_from_the_stack_with_no_layer": 0.037}, "r2SCAN": {"vacuum_step_hafnia_less_silica_eV": -0.302, "slab_gap_eV": 2.068, "highest_filled_state_shares": {"O": 0.94, "Si": 0.0, "Hf": 0.06, "W": 0.0, "Ho": 0.0}, "lowest_empty_state_shares": {"O": 0.39, "Si": 0.0, "Hf": 0.03, "W": 0.57, "Ho": 0.0}, "threshold_shift_V": -1.126, "largest_force_left_eV_per_angstrom": 0.037, "dopants": {"Ho": {"effective_coordination_number": 5.47, "oxygen_bond_angstrom": 2.255, "share_of_its_oxygens_on_Si": 0.24, "share_of_its_oxygens_on_Hf": 0.53}, "W": {"effective_coordination_number": 4.68, "oxygen_bond_angstrom": 1.842, "share_of_its_oxygens_on_Si": 0.12, "share_of_its_oxygens_on_Hf": 0.53}}, "Si_O_Si_bridges": 44, "oxygens_on_one_Si": 8, "O_O_bonds": 0}, "structure_from_the_learned_potentials": {"cell_angstrom": [10.5, 10.5, 30.0], "elements": "O Si Si Si O O O Si O O O Si Si O Si O Si Si Si O Si O O Si O O O Si Si O O O O O Si O O Si O O Si O O O O Si O O Si O O O O Si O Si O O O Si Si O O Si O O O O O O O O O O O O O O O Hf O O O Hf O O O Hf O O Hf O Hf O O O O Hf O O O Hf O O Hf O O Hf Hf Hf O O O Hf O Hf O O O O O Hf Hf Hf Hf O O O Hf Hf O O Hf O O O Hf Hf Hf O Hf O O O O W W O O O Ho O W W O O O Ho O O O O O O O Ho O O Ho O", "tags": "00111100000110111001000110100110001110100111110011010100111110001101111012212111111212121221211121122221122121122121221212122111122212221121222111111111111111111111111111", "positions_angstrom": [[3.377, 3.662, 5.96], [4.443, 4.417, 6.944], [7.255, 6.736, 9.063], [1.724, 9.939, 16.001], [6.193, 3.66, 13.236], [10.01, 5.348, 12.166], [4.053, 10.207, 8.409], [3.452, 9.07, 7.406], [10.32, 10.194, 5.774], [0.429, 7.787, 7.057], [9.6, 4.135, 7.271], [5.165, 6.837, 11.089], [4.345, 9.824, 9.977], [0.727, 4.237, 5.316], [1.796, 3.137, 11.978], [3.025, 10.222, 10.755], [0.599, 8.126, 11.521], [1.226, 7.245, 8.405], [0.24, 4.218, 8.39], [1.969, 4.473, 12.917], [5.361, 7.169, 6.888], [0.87, 9.965, 8.228], [9.397, 2.346, 5.283], [8.59, 9.025, 10.485], [0.859, 1.138, 10.112], [4.699, 8.564, 6.502], [6.659, 6.338, 10.542], [9.644, 3.925, 5.684], [10.428, 0.563, 8.904], [1.225, 7.101, 12.659], [9.19, 10.323, 9.679], [4.219, 6.012, 6.821], [7.773, 5.666, 7.916], [6.551, 6.678, 5.896], [1.724, 0.424, 11.318], [1.958, 3.456, 16.254], [10.06, 3.932, 9.781], [0.819, 9.331, 6.728], [7.109, 4.34, 18.7], [2.749, 7.837, 8.243], [1.814, 3.294, 6.163], [8.313, 7.928, 9.305], [1.004, 9.644, 11.994], [5.468, 10.443, 13.135], [2.714, 3.488, 10.665], [0.777, 5.598, 13.18], [6.019, 4.172, 6.551], [0.948, 5.666, 8.501], [6.332, 0.188, 11.782], [5.489, 0.353, 10.412], [9.992, 1.498, 7.65], [9.494, 8.235, 11.57], [1.41, 1.772, 5.752], [4.102, 4.148, 10.085], [2.364, 9.515, 6.278], [7.235, 5.285, 6.406], [5.12, 6.876, 12.717], [2.191, 1.599, 12.363], [0.931, 7.751, 9.967], [9.634, 4.01, 11.332], [6.644, 3.189, 11.771], [4.112, 3.984, 8.468], [5.928, 7.349, 8.416], [10.37, 1.303, 6.069], [5.443, 3.436, 10.701], [7.039, 1.624, 11.973], [1.483, 3.366, 7.761], [7.37, 9.498, 11.429], [4.718, 8.327, 10.538], [0.155, 2.927, 11.974], [4.115, 5.717, 10.522], [8.346, 4.826, 5.29], [6.957, 9.559, 18.274], [3.421, 5.397, 22.9], [10.42, 0.146, 22.897], [7.158, 1.506, 19.118], [6.92, 7.924, 22.71], [9.985, 9.086, 18.622], [0.464, 0.325, 15.214], [3.301, 8.039, 20.594], [5.476, 4.218, 20.644], [0.007, 1.278, 19.275], [7.159, 6.761, 18.361], [10.421, 3.923, 24.285], [2.771, 7.166, 18.878], [8.669, 2.629, 24.657], [8.746, 3.967, 20.602], [1.67, 1.259, 23.179], [10.347, 6.627, 19.113], [5.17, 7.881, 24.665], [3.421, 3.921, 24.282], [2.01, 0.173, 17.405], [5.172, 1.258, 23.179], [1.654, 3.988, 20.651], [1.694, 6.671, 21.09], [8.103, 1.067, 14.556], [3.419, 2.67, 22.696], [8.74, 0.182, 19.345], [5.145, 1.644, 20.959], [1.674, 5.069, 24.716], [3.42, 0.143, 22.894], [8.671, 6.515, 23.197], [1.67, 2.629, 24.65], [3.446, 2.012, 18.898], [3.641, 3.099, 20.62], [8.671, 10.326, 24.713], [10.421, 5.399, 22.904], [6.815, 5.981, 20.216], [10.42, 9.178, 24.292], [10.171, 7.601, 17.32], [9.132, 5.457, 16.837], [5.171, 2.628, 24.651], [10.413, 2.674, 22.698], [3.658, 6.379, 17.209], [5.171, 5.068, 24.715], [10.112, 8.059, 20.59], [10.412, 7.925, 22.71], [8.668, 7.882, 24.672], [6.022, 9.125, 15.585], [6.919, 2.672, 22.697], [8.728, 1.489, 21.086], [8.67, 1.262, 23.182], [7.066, 2.832, 20.582], [5.173, 6.51, 23.193], [6.922, 3.921, 24.285], [8.501, 6.654, 21.064], [5.128, 6.931, 20.866], [7.155, 3.661, 15.936], [3.903, 3.138, 17.018], [3.421, 9.177, 24.288], [6.923, 5.397, 22.902], [1.672, 10.324, 24.71], [10.391, 2.83, 20.609], [5.17, 10.324, 24.711], [1.668, 7.882, 24.664], [8.672, 5.07, 24.717], [1.536, 5.53, 19.354], [1.889, 0.302, 19.436], [6.921, 9.176, 24.291], [1.862, 1.532, 21.057], [1.671, 6.511, 23.193], [6.922, 0.144, 22.897], [3.418, 7.922, 22.708], [8.703, 9.384, 20.785], [8.479, 8.204, 16.455], [0.494, 4.43, 16.501], [6.714, 8.281, 17.012], [1.375, 6.0, 17.078], [0.291, 3.99, 18.268], [1.411, 9.178, 20.524], [5.246, 0.56, 18.802], [5.061, 4.88, 16.907], [7.316, 5.05, 17.011], [9.462, 1.25, 15.647], [9.859, 3.006, 15.762], [8.051, 3.84, 11.327], [3.774, 6.748, 15.247], [5.858, 1.781, 14.694], [0.389, 5.368, 14.742], [4.983, 7.785, 17.584], [2.959, 9.876, 15.001], [5.167, 1.585, 16.837], [1.037, 8.5, 16.243], [3.75, 9.784, 19.74], [3.206, 4.612, 18.5], [5.194, 5.205, 14.473], [4.291, 3.253, 15.029], [6.711, 6.408, 15.84], [4.411, 8.631, 14.115], [8.888, 0.69, 17.171]]}, "structure_after_r2SCAN": {"cell_angstrom": [10.5, 10.5, 30.0], "elements": "O Si Si Si O O O Si O O O Si Si O Si O Si Si Si O Si O O Si O O O Si Si O O O O O Si O O Si O O Si O O O O Si O O Si O O O O Si O Si O O O Si Si O O Si O O O O O O O O O O O O O O O Hf O O O Hf O O O Hf O O Hf O Hf O O O O Hf O O O Hf O O Hf O O Hf Hf Hf O O O Hf O Hf O O O O O Hf Hf Hf Hf O O O Hf Hf O O Hf O O O Hf Hf Hf O Hf O O O O W W O O O Ho O W W O O O Ho O O O O O O O Ho O O Ho O", "tags": "00111100000110111001000110100110001110100111110011010100111110001101111012212111111212121221211121122221122121122121221212122111122212221121222111111111111111111111111111", "positions_angstrom": [[3.377, 3.662, 5.96], [4.443, 4.417, 6.944], [7.273, 6.756, 9.049], [1.719, 10.233, 15.624], [6.159, 3.658, 13.091], [10.211, 5.52, 11.927], [4.053, 10.207, 8.409], [3.452, 9.07, 7.406], [10.32, 10.194, 5.774], [0.429, 7.787, 7.057], [9.6, 4.135, 7.271], [5.178, 6.9, 11.021], [4.394, 9.9, 9.962], [0.727, 4.237, 5.316], [1.853, 3.235, 11.989], [3.147, 10.389, 10.809], [0.64, 8.219, 11.469], [1.226, 7.245, 8.405], [0.24, 4.218, 8.39], [2.074, 4.605, 12.862], [5.361, 7.169, 6.888], [0.87, 9.965, 8.228], [9.397, 2.346, 5.283], [8.612, 9.041, 10.484], [0.889, 1.19, 10.072], [4.699, 8.564, 6.502], [6.675, 6.384, 10.524], [9.644, 3.925, 5.684], [10.428, 0.563, 8.904], [1.376, 7.25, 12.569], [9.203, 10.338, 9.682], [4.219, 6.012, 6.821], [7.773, 5.666, 7.916], [6.551, 6.678, 5.896], [1.775, 0.531, 11.288], [1.886, 3.678, 16.063], [10.056, 3.859, 9.756], [0.819, 9.331, 6.728], [7.089, 4.641, 18.392], [2.749, 7.837, 8.243], [1.814, 3.294, 6.163], [8.331, 7.948, 9.296], [1.034, 9.739, 11.899], [5.515, 10.704, 12.943], [2.79, 3.523, 10.673], [0.898, 5.755, 13.034], [6.019, 4.172, 6.551], [0.948, 5.666, 8.501], [6.442, 0.334, 11.625], [5.614, 0.385, 10.239], [9.992, 1.498, 7.65], [9.534, 8.281, 11.57], [1.41, 1.772, 5.752], [4.146, 4.204, 10.063], [2.364, 9.515, 6.278], [7.235, 5.285, 6.406], [5.156, 6.96, 12.631], [2.195, 1.69, 12.365], [0.913, 7.795, 9.925], [9.706, 4.122, 11.301], [6.735, 3.287, 11.649], [4.112, 3.984, 8.468], [5.928, 7.349, 8.416], [10.37, 1.303, 6.069], [5.548, 3.553, 10.57], [7.224, 1.742, 11.63], [1.483, 3.366, 7.761], [7.402, 9.543, 11.421], [4.72, 8.396, 10.515], [0.202, 3.063, 12.021], [4.126, 5.783, 10.46], [8.346, 4.826, 5.29], [6.941, 9.868, 17.975], [3.429, 5.843, 22.522], [10.428, 0.592, 22.519], [7.184, 1.867, 18.745], [6.928, 8.37, 22.332], [9.964, 9.434, 18.244], [0.462, 0.596, 14.811], [3.307, 8.427, 20.226], [5.448, 4.602, 20.308], [0.017, 1.654, 18.896], [7.17, 7.064, 18.036], [10.429, 4.369, 23.908], [2.783, 7.49, 18.534], [8.677, 3.075, 24.28], [8.708, 4.405, 20.279], [1.678, 1.706, 22.802], [10.354, 6.99, 18.763], [5.178, 8.328, 24.288], [3.429, 4.368, 23.905], [1.984, 0.518, 17.003], [5.18, 1.705, 22.802], [1.644, 4.405, 20.389], [1.686, 7.099, 20.731], [8.074, 1.376, 14.216], [3.427, 3.117, 22.319], [8.768, 0.579, 18.984], [5.158, 2.035, 20.573], [1.682, 5.516, 24.339], [3.428, 0.59, 22.516], [8.678, 6.961, 22.819], [1.678, 3.075, 24.273], [3.429, 2.304, 18.57], [3.603, 3.506, 20.248], [8.679, 10.772, 24.336], [10.429, 5.845, 22.527], [6.841, 6.333, 19.926], [10.427, 9.625, 23.915], [10.157, 7.943, 16.981], [9.118, 5.703, 16.547], [5.178, 3.074, 24.274], [10.421, 3.12, 22.321], [3.672, 6.639, 16.922], [5.179, 5.514, 24.338], [10.119, 8.463, 20.224], [10.419, 8.372, 22.333], [8.676, 8.329, 24.294], [6.005, 9.447, 15.31], [6.927, 3.118, 22.32], [8.742, 1.92, 20.701], [8.678, 1.708, 22.805], [7.056, 3.22, 20.203], [5.181, 6.957, 22.816], [6.93, 4.367, 23.907], [8.521, 7.095, 20.692], [5.156, 7.329, 20.499], [7.11, 3.938, 15.645], [3.858, 3.383, 16.748], [3.428, 9.624, 23.911], [6.93, 5.844, 22.524], [1.68, 10.77, 24.333], [10.37, 3.252, 20.223], [5.177, 10.77, 24.334], [1.676, 8.329, 24.286], [8.68, 5.516, 24.34], [1.527, 5.911, 19.072], [1.896, 0.695, 19.055], [6.929, 9.623, 23.914], [1.863, 1.94, 20.669], [1.679, 6.958, 22.816], [6.929, 0.59, 22.519], [3.426, 8.368, 22.331], [8.746, 9.818, 20.443], [8.454, 8.478, 16.11], [0.452, 4.699, 16.303], [6.712, 8.587, 16.731], [1.377, 6.25, 16.797], [0.239, 4.298, 18.088], [1.425, 9.571, 20.128], [5.269, 0.902, 18.554], [5.031, 5.114, 16.621], [7.297, 5.332, 16.708], [9.461, 1.522, 15.277], [9.836, 3.27, 15.506], [8.122, 4.077, 11.393], [3.769, 6.95, 14.969], [5.796, 1.916, 14.518], [0.37, 5.589, 14.541], [4.988, 8.055, 17.259], [2.982, 10.106, 14.655], [5.146, 1.842, 16.594], [1.038, 8.791, 15.892], [3.749, 10.134, 19.354], [3.2, 4.89, 18.27], [5.212, 5.346, 14.273], [4.218, 3.437, 14.777], [6.677, 6.67, 15.543], [4.451, 8.815, 13.893], [8.891, 0.931, 16.788]]}, "notes_on_the_results": {"known_limit": "Where our DFT code holds a lanthanide's 4f shell in the core, it uses pslibrary's PAW files with an added f projector. That projector was set by agreement with VASP, so a repeat in VASP isn't wholly independent. "}, "run_times": ["melt and quench of 2 cells with the learned potential PET-MAD, 64 runs (170 atoms): 2,266 to 6,085 s each on 4 vCPUs (AMD EPYC, Intel Xeon).", "r²SCAN relaxation in our DFT code, 127 runs (170 atoms): 151 to 2,371 s each on 16 vCPUs (AMD EPYC, Intel Xeon).", "HSE06 single point in our DFT code, 4 runs (170 atoms): 523 to 592 s each on 16 vCPUs (AMD EPYC)."]}